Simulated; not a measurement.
{"title": "A matched pair for the selective deposition of HfO₂: Hf(NMe₂)₄, with SiMe₃(NMe₂) as the inhibitor, on O-covered Mo and on HfO₂", "precursor": "Hf(NMe₂)₄ [tetrakis(dimethylamido)hafnium]", "inhibitor": "SiMe₃(NMe₂) [(dimethylamino)trimethylsilane]", "co-reactant": "H₂O [water]", "series": ["Selective deposition: Hf(NMe₂)₄ [tetrakis(dimethylamido)hafnium], after SiMe₃(NMe₂) [(dimethylamino)trimethylsilane], on two surfaces. The first is each member in turn, and the second is amorphous HfO₂ with 6.7 OH per nm²"], "method": "Plane-wave PAW DFT, on periodic slabs. Learned potentials quenched any glass and proposed the poses and paths, and r²SCAN+rVV10 refined the lowest, so it gives the structures, bond lengths and charges. The other functionals' energies are single points on those structures, with hybrids only where the slab has a gap. A lower pose or path may exist, and only a few sorts of first reaction were searched. On a layer those were up to three sorts at what is left of the surface, and one attack on the inhibitor.", "known_errors": "Such calculations failed our test of whether they predict a measured selectivity. A kinetic rule, which we fixed beforehand, turned their energies into a call of growth on one surface, on the other, or with no selectivity. It was right for 22 of 50 published cases (44%), where always saying “no selectivity” is right for 25. Of the 25 selective cases it got 6 and had 3 backwards, and it called 9 of the other 25 selective. Where all the functionals agreed it was right for 19 of 38. On 24 further cases it got 11, as does that same guess. This tests the slabs, the energies and that rule together, and says nothing of any one energy's accuracy. The simpler comparisons of rates that are given here weren't tested themselves, and neither they nor the methods' agreement should be read as a forecast of whether or where a film grows. Each surface is one small, ideal patch, which is taken to stay as it is. A rate is that of the most reactive site that was found, however scarce, so a face with few such sites can seem as reactive as one with many. Steps, grain boundaries, dirt, later reactions, the precursor's decomposition in the gas and the growth of nuclei are left out, so a ratio of first steps' rates isn't a film's selectivity. This method's transition states missed our check against measurements: r²SCAN+rVV10 put 18 of 19, mostly of small molecules on silicon and metals, lower against the gas than experiments do, and was off by 0.38 eV on average (76% of their mean size, or 3.7 decades in a rate at 250 °C), and rev-vdW-DF2 by 0.30 eV (59%). A second check judged r²SCAN+rVV10's mean errors by pass marks that we fixed beforehand. Its measurements are mostly of small molecules, and its desorptions mostly of weakly bound ones, near 200 K. The 55 free-energy barriers to desorption from metals were 22% off, mostly too high, which passes, but is no better than guessing one value for all (rev-vdW-DF2 was 30% off, mostly too low, and misses). Without Au and Ag r²SCAN+rVV10's error is 32%, which would miss. The 31 on bare oxides and graphite were 18% off, which passes (rev-vdW-DF2 was 29% off, and misses). The 20 prefactors of desorption were 1.5 decades off, mostly too high, which only just passes, but is no better than guessing one value for all. The 16 free-energy barriers to a first reaction on metals were 26% off, mostly too low, which misses (rev-vdW-DF2 was 26% off, mostly too low, and misses). The 14 free-energy barriers to a layer's decomposition on metals were 51% off, mostly too high, which misses, and is no better than guessing one value for all (rev-vdW-DF2 was 50% off, and misses). The worst was four times too high, in a perfect layer that left its fragments no free site, and 3 more layers gave no value. The 10 chances that a precursor reacts at a collision were 4.2 decades off, too high in 8, which misses, and is no better than guessing one value for all (rev-vdW-DF2 was 4.0 decades off, too high in 8, and misses). About half of those references are our estimates from the dose that saturates a face, whereas the calculation is for its best site. The 12 chances that H₂ or CH₄ reacts at a collision with a metal were 1.6 decades off, too high in 12, which passes (rev-vdW-DF2 was 1.0 decades off, too high in 10, and passes). The 43 full layers' densities were 27% off, which misses. On metals the outcome was right for 42 of 43 molecules that react on heating, and 18 of 27 that leave whole, which misses. Another 5 of its slowest cases hadn't ended. No rate was checked for a precursor of Mo, Ru or Hf, on a native oxide, or for any precursor on a layer.", "definitions": "Energies are electronic ones, in eV, with no zero-point term. A binding energy, a top and a reaction energy count from the surface and the molecule apart, and are negative where they lie lower. A reaction's top is its highest saddle, or what stands in for one, and its products may lie higher still. Its barrier is that top above the whole molecule's bound state, as it's given. No barrier was searched between that state and the gas or a path's start, so the desorption barrier is taken as the binding's size. A reaction's values are those of the site where its path was followed, and its product may lie lower at another. A table of the fastest reaction's rates takes each method's own fastest at each temperature. But on a layer each reaction's way in from the gas was followed too, and gives the top where it's the harder step. A layer's loss counts from the intact layer, with any co-reactant apart. It's that of one of the better-held molecules, so a weaker one may go sooner, and the last ones later. A method that has no value for it is given r²SCAN+rVV10's in the fates. Those and the uptakes are a freshly dosed layer's, before any co-reactant. A star marks what is bound to the surface, and ·H a molecule or ligand that has taken up a hydrogen.", "rates": {"about": "Rates are by transition-state theory, from each named method's energies on r²SCAN+rVV10's structures, with a value for each temperature. The spread is the range of the methods' logarithms. rev-vdW-DF2 and optB88-vdW are close kin, so their agreement shows little. Gases are ideal, with their translation, rigid rotation, symmetry number and spin. Calculated vibrations are r²SCAN+rVV10's harmonic ones, of the whole molecule and of the surface's light atoms that it engages. A small imaginary one counts as real, and any under 50 cm⁻¹ is raised to that. Estimated vibrations come from a rule of ours, which turns a gas's rigid motions into soft vibrations and is fitted to calculated ones, so their prefactors are only typical ones. On 919 calculated states, most of them outside that fit, it misses the free energy's thermal part by 12% on average (about 13-fold in a rate at 280 °C), and by far more with bulky ligands, so it's shifted to match a like calculated state where there is one. For a bulky precursor that is bonded or reacting on an insulator's layer, that shift instead comes from fits of ours to how tightly its structure is held, made on about 4,000 calculated states. With each face left out in turn, they miss those states' thermal part by 5% on average (about threefold in a rate at 250 °C). They're less sure in the most crowded states, and at a top that is no saddle. On a conductor's layer the same fits are used, and are less sure, since they were made on insulators. They're corrected there by half of their mean miss on the clean face, for that precursor or else for others. Every site is taken to cover 0.2 nm², to match the calculated one, to ignore its neighbours and to trap each molecule that strikes it while it's empty. Desorption follows from that by detailed balance. “At once” marks a constant over kT/h, about 10¹³ s⁻¹, where this theory fails and no spread is given. A reaction's rate is how fast an unreacted site is converted for good, if that were its only reaction. A product can fall back until its by-product leaves, or until a further step uses it up, which is assumed to take a second. Only the time that a site spends unreacted is counted, so a rate can exceed that step's. A reaction with no barrier, whose product lies below the bound molecule, is taken straight from the gas, with no wait as that molecule, so its rate is an upper limit. A layer's group that leaves as a molecule counts as lost only once it's in the gas. An H atom that splits off an arriving molecule on a metal is assumed not to return. The rate includes the wait for a molecule, so it can't exceed the collisions, and methods that all reach that limit may still differ on the barrier. Tunnelling, other conformers and a weakly bound molecule's free gliding are left out, so the spread isn't the whole error. These are single steps on an ideal face, and not rates of growth.", "celsius": [150, 250, 350], "pressures_Pa": {"precursor": 10, "inhibitor": 100, "co-reactant": 100}}, "surfaces": {"O-covered Mo": {"is": "Mo(110), with half a layer of O in threefold hollows (2×1)", "note": "The pattern of O is borrowed from W(110).", "work_function_eV": {"r²SCAN+rVV10": 5.17}}, "HfO₂": {"is": "amorphous HfO₂ with 6.7 OH per nm²", "note": "This is one patch of 1.2 nm² of one glass, whose sites differ from each other and from other patches'.", "slab's_band_edges_from_the_vacuum_eV": {"r²SCAN+rVV10": {"highest_filled": -5.69, "lowest_empty": -1.4}, "HSE06-D3(BJ)": {"highest_filled": -6.39, "lowest_empty": -1.07}}}}, "precursor_on_the_clean_surfaces": {"O-covered Mo": {"cell": "1.12 nm², 72 atoms before the gas, 3×3 k-points and 540 eV", "doubts": ["Some of these results are doubtful; see the notes after them."], "whole_molecule": {"held_by": "2 bonds between its Hf and the face's O, 2 bonds between its Hf and the face's Mo and 3 bonds between its N and the face's Mo", "shortest_distances_Å": {"its Hf to the face's O": 2.19, "its Hf to the face's Mo": 3.1, "its N to the face's Mo": 2.3}, "its_most_stretched_bond": "Hf–N, by 20%", "bader_charge_of_the_bound_molecule_e": 0.29, "binding_energy_eV": {"r²SCAN+rVV10": -3.36, "rev-vdW-DF2": -2.77, "optB88-vdW": -3.05, "spread": "0.59 eV (18%)"}, "vibrations": "calculated", "desorption": {"log10_rate_constant_per_second": {"r²SCAN+rVV10": [-14.4, -7.1, -2.1], "rev-vdW-DF2": [-7.3, -1.4, 2.7], "optB88-vdW": [-10.7, -4.0, 0.4], "spread": [7.1, 5.7, 4.8]}}}, "fastest_reaction_by_r²SCAN+rVV10_at_250_C": {"equation": "Hf(NMe₂)₄ → HfC₆H₁₈N₃* + C₂H₆N*", "doubts": ["Some of these results are doubtful; see the notes after them."], "sort": "a reaction in which its Hf–N bond parts", "bader_charge_of_the_gas's_atoms_at_its_end_e": 0.33, "reaction_energy_eV": {"r²SCAN+rVV10": -3.51, "rev-vdW-DF2": -2.93, "optB88-vdW": -3.15, "spread": "0.58 eV (17%)"}, "vibrations": "calculated", "notes_on_the_results": {"doubts": ["No barrier was found on the path to its product, so its rate is an upper limit.", "Its reaction energy is that of a lower form of the product, to which no way was calculated."]}}, "other_reactions": [{"equation": "Hf(NMe₂)₄ → C₈H₂₃HfN₄* + H*, by C–H scission, on the face's metal atoms", "doubts": ["Some of these results are doubtful; see the notes after them."], "r²SCAN+rVV10": {"reaction_energy_eV": -2.87}, "notes_on_the_results": {"doubts": ["Another proposed path, which might be lower, came to nothing in DFT.", "On its path the molecule comes near its periodic image, so the values include that contact.", "Its reaction energy is that of a lower form of the product, to which no way was calculated."]}}, {"equation": "Hf(NMe₂)₄ → C₈H₂₃HfN₄* + H*, by C–H scission, with the H going to the face's O", "doubts": ["Some of these results are doubtful; see the notes after them."], "r²SCAN+rVV10": {"reaction_energy_eV": -2.54}, "notes_on_the_results": {"doubts": ["At 250 °C its product mostly falls back.", "On its path the molecule comes near its periodic image, so the values include that contact."]}}, {"equation": "Hf(NMe₂)₄ → Hf(NMe₂)₃* + NMe₂*", "no_result": "DFT followed it, but its top, its product or its rate was unsound, so its values are left out. As calculated it wasn't clearly faster than those that are given, though it might be."}], "notes_on_the_results": {"doubts": ["The bound molecule has a bond far longer than in the gas (Hf–N, by 20%), so it's only loosely called whole."]}}, "HfO₂": {"cell": "1.19 nm², 105 atoms before the gas, 1×1 k-points and 540 eV", "doubts": ["Some of these results are doubtful; see the notes after them."], "whole_molecule": {"held_by": "1 bond between its Hf and the face's O, 1 bond between its N and the face's Hf and 1 hydrogen bond between its N and the face's H", "shortest_distances_Å": {"its Hf to the face's O": 2.13, "its N to the face's Hf": 2.33, "its N to the face's H": 1.88}, "its_most_stretched_bond": "Hf–N, by 11%", "bader_charge_of_the_bound_molecule_e": 0.07, "binding_energy_eV": {"r²SCAN+rVV10": -2.19, "rev-vdW-DF2": -1.83, "optB88-vdW": -2.14, "HSE06-D3(BJ)": -2.18, "ωB97M-V": -2.24, "spread": "0.41 eV (19%)"}, "vibrations": "calculated", "desorption": {"log10_rate_constant_per_second": {"r²SCAN+rVV10": [-2.5, 2.2, 5.5], "rev-vdW-DF2": [1.7, 5.7, 8.3], "optB88-vdW": [-1.9, 2.7, 5.9], "HSE06-D3(BJ)": [-2.4, 2.3, 5.5], "ωB97M-V": [-3.2, 1.7, 5.0], "spread": [4.9, 4.0, 3.3]}}}, "fastest_reaction_by_r²SCAN+rVV10_at_250_C": {"equation": "O–H* + Hf(NMe₂)₄ → O–Hf(NMe₂)₃* + HNMe₂", "doubts": ["Some of these results are doubtful; see the notes after them."], "sort": "exchange of its NMe₂ with the face's O–H", "lengths_at_its_top_Å": {"O–H, parting": 1.1, "H–N, forming": 1.5, "Hf–O, forming": 2.56}, "desorption_barrier_of_the_by_product_eV": {"r²SCAN+rVV10": 1.08, "rev-vdW-DF2": 0.94, "optB88-vdW": 1.08, "HSE06-D3(BJ)": 0.92, "ωB97M-V": 1.17, "spread": "0.25 eV (23%)"}, "vibrations": "calculated and estimated", "notes_on_the_results": {"doubts": ["Another proposed path, which might be lower, came to nothing in DFT."]}}, "other_reactions": [{"equation": "Hf(NMe₂)₄ → HfC₈H₂₄N₄(H)*, with what it took from the face in brackets", "no_result": "DFT followed it, but its top, its product or its rate was unsound, so its values are left out. As calculated it wasn't clearly faster than those that are given, though it might be."}, {"equation": "Hf(NMe₂)₄ → Hf(NMe₂)₃* + NMe₂*", "no_result": "DFT followed it, but its top, its product or its rate was unsound, so its values are left out. As calculated it wasn't clearly faster than those that are given, though it might be."}], "notes_on_the_results": {"doubts": ["The face has rearranged under the bound molecule, in that 1 of its Hf–O bonds parted. The binding includes that, and no barrier to it was searched for."]}}}, "inhibitor_on_the_clean_surfaces": {"O-covered Mo": {"cell": "1.12 nm², 72 atoms before the gas, 3×3 k-points and 540 eV", "whole_molecule": {"held_by": "no bond or hydrogen bond, going by distances", "shortest_distances_Å": {"its N to the face's Mo": 2.72}, "its_most_stretched_bond": "Si–N, by 5%", "bader_charge_of_the_bound_molecule_e": 0.1, "binding_energy_eV": {"r²SCAN+rVV10": -0.93, "rev-vdW-DF2": -0.72, "optB88-vdW": -0.9, "spread": "0.21 eV (23%)"}, "vibrations": "calculated", "desorption": {"log10_prefactor_per_second_at_250_C": 19.1, "log10_rate_constant_per_second": {"r²SCAN+rVV10": [9.4, 11.3, 12.5], "rev-vdW-DF2": [11.9, "at once", "at once"], "optB88-vdW": [9.7, 11.5, 12.7], "spread": [2.5, null, null]}}}, "fastest_reaction_by_r²SCAN+rVV10_at_250_C": {"equation": "SiMe₃(NMe₂) → C₅H₁₄NSi* + H*, by C–H scission, on the face's metal atoms", "doubts": ["Some of these results are doubtful; see the notes after them."], "sort": "scission of one of its C–H bonds on the face's metal atoms", "lengths_at_its_top_Å": {"C–H, parting": 1.98}, "bader_charge_of_the_gas's_atoms_at_its_end_e": 0.09, "vibrations": "calculated", "log10_prefactor_per_second_at_250_C": 14.7, "notes_on_the_results": {"doubts": ["By r²SCAN+rVV10 at 250 °C its H could return within a second, so its rate holds only if that H is carried off.", "Its reaction energy is that of a lower form of the product, to which no way was calculated."]}}, "other_reactions": [{"equation": "SiMe₃(NMe₂) → SiMe₃* + NMe₂*"}]}, "HfO₂": {"cell": "1.19 nm², 105 atoms before the gas, 1×1 k-points and 540 eV", "whole_molecule": {"held_by": "1 bond between its N and the face's Hf", "shortest_distances_Å": {"its N to the face's Hf": 2.73}, "its_most_stretched_bond": "Si–N, by 4%", "bader_charge_of_the_bound_molecule_e": 0.02, "binding_energy_eV": {"r²SCAN+rVV10": -1.17, "rev-vdW-DF2": -0.89, "optB88-vdW": -1.18, "HSE06-D3(BJ)": -1.27, "ωB97M-V": -1.31, "spread": "0.42 eV (36%)"}, "vibrations": "calculated", "desorption": {"log10_prefactor_per_second_at_250_C": 19.3, "log10_rate_constant_per_second": {"r²SCAN+rVV10": [6.9, 9.3, 10.9], "rev-vdW-DF2": [10.4, 12.1, "at once"], "optB88-vdW": [6.9, 9.3, 10.9], "HSE06-D3(BJ)": [5.8, 8.4, 10.1], "ωB97M-V": [5.3, 8.0, 9.8], "spread": [5.1, 4.1, null]}}}, "fastest_reaction_by_r²SCAN+rVV10_at_250_C": {"equation": "O–H* + SiMe₃(NMe₂) → O–SiMe₃* + HNMe₂", "sort": "exchange of its NMe₂ with the face's O–H", "lengths_at_its_top_Å": {"O–H, parting": 1.67, "H–N, forming": 1.04, "Si–O, forming": 1.85}, "reaction_energy_with_the_by_product_in_the_gas_eV": {"r²SCAN+rVV10": -0.96, "rev-vdW-DF2": -0.85, "optB88-vdW": -0.94, "HSE06-D3(BJ)": -1.02, "ωB97M-V": -0.95, "spread": "0.17 eV (18%)"}, "desorption_barrier_of_the_by_product_eV": {"r²SCAN+rVV10": 0.95, "rev-vdW-DF2": 0.84, "optB88-vdW": 1.01, "HSE06-D3(BJ)": 0.97, "ωB97M-V": 0.93, "spread": "0.17 eV (18%)"}, "vibrations": "calculated", "log10_prefactor_per_second_at_250_C": 11.8}, "other_reactions": [{"equation": "SiMe₃(NMe₂) → SiMe₃* + NMe₂*, with further changes of bonds", "doubts": ["Some of these results are doubtful; see the notes after them."], "notes_on_the_results": {"doubts": ["Bonds other than its own changed too, and the energies include that.", "Its reaction energy is that of a lower form of the product, to which no way was calculated."]}}]}}, "inhibitor_layers": {"O-covered Mo": {"form": "a layer of SiC₃H₉ and C₂H₆N from SiMe₃(NMe₂), held by Si–O bonds (SiMe₃(NMe₂) → SiC₃H₉* + C₂H₆N*)", "doubts": ["Some of these results are doubtful; see the notes after them."], "molecules_in_the_cell": 2, "molecules_per_nm2": 1.1, "height_Å": 3.8, "bonds_to_the_face_of_its_largest_fragment": {"Si–O": {"for_each_molecule": 1.0, "mean_Å": 1.7}}, "share_of_the_face_hidden_from_above": 0.6, "widest_opening_from_above_Å": 3.1, "widest_opening_with_one_missing_Å": 8.4, "energy_of_adding_the_first_eV": {"r²SCAN+rVV10": -2.2, "rev-vdW-DF2": -1.95, "optB88-vdW": -2.1, "spread": "0.25 eV (11%)"}, "loss_by_heat": {"equation": "C₃H₉Si* → CH₃* + C₂H₆Si*", "doubts": ["Only the scission of one of each molecule's Si–C bonds was searched. Its other bonds may part far sooner.", "Some of these results are doubtful; see the notes after them."], "reaction_energy_eV": {"r²SCAN+rVV10": 0.81, "rev-vdW-DF2": 0.81, "optB88-vdW": 0.94, "spread": "0.13 eV (16%)"}, "vibrations": "estimated", "log10_rate_of_crossing_its_top_per_molecule_per_second": {"r²SCAN+rVV10": [-14.5, -9.1, -5.5], "rev-vdW-DF2": [-13.2, -8.1, -4.7], "optB88-vdW": [-14.2, -9.0, -5.3], "spread": [1.3, 1.0, 0.8]}, "notes_on_the_results": {"doubts": ["Its top has no imaginary vibration among the atoms that were moved, so it's very flat, or needs more of the face to move.", "In C₃H₉Si* → CH₃* + C₂H₆Si* nothing was followed to the gas. Its products lie where the path ended, which may be far above their lowest places. So the molecule may decompose nearly as fast as it crosses that top."]}}, "notes_on_the_results": {"doubts": ["Its first molecule's energy is -2.20 eV in r²SCAN+rVV10, where the separate calculation of its reactions on the clean face gave -1.70, at another site or in another pose or cell."]}}, "HfO₂": {"height_Å": 3.5, "bonds_to_the_face": {"Si–O": {"for_each_molecule": 1.0, "mean_Å": 1.66}}, "share_of_the_face_hidden_from_above": 0.76, "widest_opening_from_above_Å": 3.5, "widest_opening_with_one_missing_Å": 5.1, "face's_protons_left_in_the_cell": {"O–H": 5}, "energy_of_adding_the_first_eV": {"r²SCAN+rVV10": -1.02, "rev-vdW-DF2": -0.89, "optB88-vdW": -1.01, "HSE06-D3(BJ)": -1.08, "ωB97M-V": -1.03, "spread": "0.19 eV (19%)"}, "loss_by_heat": {"equation": "C₃H₉OSi* + H* → C₃H₁₀OSi", "note": "In r²SCAN+rVV10 its top is crossed far faster than this, and the rate is set by the escape of what leaves.", "reaction_energy_with_the_by_product_adsorbed_eV": {"r²SCAN+rVV10": 0.79, "rev-vdW-DF2": 0.72, "optB88-vdW": 0.72, "HSE06-D3(BJ)": 0.78, "ωB97M-V": 0.82, "spread": "0.10 eV (13%)"}, "reaction_energy_with_the_by_product_in_the_gas_eV": {"r²SCAN+rVV10": 2.28, "rev-vdW-DF2": 2.02, "optB88-vdW": 2.25, "HSE06-D3(BJ)": 2.31, "ωB97M-V": 2.36, "spread": "0.34 eV (15%)"}, "vibrations": "calculated", "log10_rate_per_molecule_per_second": {"r²SCAN+rVV10": [-7.8, -2.8, 0.5], "rev-vdW-DF2": [-4.7, -0.3, 2.6], "optB88-vdW": [-7.4, 0.8], "HSE06-D3(BJ)": [-8.2, -3.1, 0.3], "ωB97M-V": [-8.7, -3.6, -0.1]}}, "loss_by_H₂O": {"equation": "C₃H₉OSi* + H₂O → C₃H₁₀OSi + OH*", "reaction_energy_with_the_by_product_in_the_gas_eV": {"r²SCAN+rVV10": 0.47, "rev-vdW-DF2": 0.45, "optB88-vdW": 0.6, "HSE06-D3(BJ)": 0.62, "ωB97M-V": 0.55, "spread": "0.17 eV (36%)"}, "vibrations": "calculated", "log10_rate_per_molecule_per_second": {"r²SCAN+rVV10": [0.6, 1.0, 1.1], "rev-vdW-DF2": [0.1, 0.3, 0.5], "optB88-vdW": [0.1, 0.5, 0.7], "HSE06-D3(BJ)": [-0.7, -0.3, 0.0], "ωB97M-V": [-0.4, 0.3, 0.5], "spread": [1.3, 1.3, 1.1]}}}}, "precursor_on_a_full_layer": {"O-covered Mo": {"note": "These take the layer as given, though r²SCAN+rVV10 doesn't show it to stay at 350 °C.", "cell": "1.82 nm², with 161 atoms in the slab and its layer, 2×2 k-points and a cutoff of 540 eV", "doubts": ["Some of these results are doubtful; see the notes after them."], "not_searched": ["The clean face's reaction Hf(NMe₂)₄ → Hf(NMe₂)₃* + NMe₂* wasn't searched here.", "The clean face's reaction Hf(NMe₂)₄ → C₈H₂₃HfN₄* + H*, by C–H scission, with the H going to the face's O wasn't searched here."], "whole_molecule": {"held_by": "no bond or hydrogen bond, going by distances", "shortest_distances_Å": {"its Hf to an inhibitor's H": 3.18}, "height_of_its_Hf_above_the_undisturbed_layer's_highest_heavy_atom_Å": 2.4, "bader_charge_of_the_bound_molecule_e": 0.03, "binding_energy_eV": {"r²SCAN+rVV10": -0.86, "rev-vdW-DF2": -0.73, "optB88-vdW": -1.05, "spread": "0.32 eV (37%)"}, "vibrations": "estimated", "desorption": {"log10_prefactor_per_second_at_250_C": 19.1, "log10_rate_constant_per_second": {"r²SCAN+rVV10": [10.2, 11.9, 13.1], "rev-vdW-DF2": [11.7, "at once", "at once"], "optB88-vdW": [7.9, 10.1, 11.5], "spread": [3.8, null, null]}}}, "other_reactions": [{"equation": "Hf(NMe₂)₄ → C₈H₂₃HfN₄* + H*, by C–H scission, on the face's metal atoms", "doubts": ["Its product was made from a whole precursor that had reached the metal, by moving one H atom, and no path to that form was searched.", "Some of these results are doubtful; see the notes after them."], "r²SCAN+rVV10": {"reaction_energy_eV": -1.9}, "notes_on_the_results": {"doubts": ["The search moved inhibitors by up to 2.8 Å across the face, and the energies include that. No barrier to those moves was calculated, so the layer may block more than this shows."]}}, {"doubts": ["Its top is a structure with the precursor's bonds to the surface held as at the start of the learned potential's path, which was the highest point on its way in.", "Some of these results are doubtful; see the notes after them."], "notes_on_the_results": {"doubts": ["Its top is a constrained structure, and no saddle.", "Other bonds changed too, or an inhibitor was pushed up, and the energies include that."]}}], "notes_on_the_results": {"doubts": ["The whole precursor also has a lower state between the inhibitors. In r²SCAN+rVV10 it lies at -1.39 eV from the gas, and a held structure on that way in at -0.31. The rates don't wait in it, and so may be too high where it's cool."]}}, "HfO₂": {"note": "These take the layer as given, though r²SCAN+rVV10 doesn't show it to stay at 350 °C.", "cell": "1.19 nm², with 141 atoms in the slab and its layer, 1×1 k-points and a cutoff of 540 eV", "not_searched": ["The clean face's reaction Hf(NMe₂)₄ → Hf(NMe₂)₃* + NMe₂* wasn't searched here."], "whole_molecule": {"held_by": "no bond or hydrogen bond, going by distances", "shortest_distances_Å": {"its N to an inhibitor's H": 2.48}, "height_of_its_Hf_above_the_undisturbed_layer's_highest_heavy_atom_Å": 0.6, "bader_charge_of_the_bound_molecule_e": 0.01, "binding_energy_eV": {"r²SCAN+rVV10": -0.94, "rev-vdW-DF2": -0.76, "optB88-vdW": -1.22, "HSE06-D3(BJ)": -1.06, "ωB97M-V": -1.1, "spread": "0.46 eV (49%)"}, "vibrations": "estimated", "desorption": {"log10_prefactor_per_second_at_250_C": 19.1, "log10_rate_constant_per_second": {"r²SCAN+rVV10": [9.2, 11.1, 12.4], "rev-vdW-DF2": [11.4, 12.9, "at once"], "optB88-vdW": [5.9, 8.5, 10.1], "HSE06-D3(BJ)": [7.8, 10.0, 11.4], "ωB97M-V": [7.3, 9.6, 11.1], "spread": [5.5, 4.4, null]}}}, "fastest_reaction_by_r²SCAN+rVV10_at_250_C": {"equation": "Hf(NMe₂)₄ → HfC₈H₂₄N₄(H)*, with what it took from the face in brackets", "doubts": ["Some of these results are doubtful; see the notes after them."], "sort": "a reaction in which the face's O–H bond parts", "lengths_at_its_top_Å": {"O–H, parting": 1.2, "N–H, forming": 1.34}, "reaction_energy_eV": {"r²SCAN+rVV10": -0.79, "rev-vdW-DF2": -0.58, "optB88-vdW": -1.09, "HSE06-D3(BJ)": -0.82, "ωB97M-V": -0.91, "spread": "0.51 eV (65%)"}, "vibrations": "calculated and estimated", "log10_prefactor_per_second_at_250_C": 10.8, "notes_on_the_results": {"doubts": ["By r²SCAN+rVV10 at 250 °C its product mostly falls back, so its rate rests on the assumed further step, and would be higher if that is quicker.", "Its product has a HfC₈H₂₅N₄ with no bond to the face or the layer. Whether that would stay wasn't calculated."]}}, "other_reactions": [{"equation": "O–H* + Hf(NMe₂)₄ → O–Hf(NMe₂)₃* + HNMe₂", "doubts": ["Some of these results are doubtful; see the notes after them."], "notes_on_the_results": {"doubts": ["The search drew one of the face's own O atoms 2.1 Å up in the products, and the energies include that. No barrier to that was calculated.", "Other bonds changed too, or an inhibitor was pushed up, and the energies include that."]}}, {"equation": "O–[C₃H₉Si]* + Hf(NMe₂)₄ → O–Hf(NMe₂)₃* + [C₃H₉Si]NMe₂, where the inhibitor's group is in square brackets", "doubts": ["Some of these results are doubtful; see the notes after them."], "notes_on_the_results": {"doubts": ["Its saddle wasn't followed down to the reactants and the products.", "Other bonds changed too, or an inhibitor was pushed up, and the energies include that."]}}]}}, "precursor_on_a_layer_with_one_molecule_missing": {"O-covered Mo": {"note": "These take the layer as given, though r²SCAN+rVV10 doesn't show it to stay at 350 °C.", "cell": "1.82 nm², with 139 atoms in the slab and its layer, 2×2 k-points and a cutoff of 540 eV", "whole_molecule": {"held_by": "bonding of its Hf to the face's O, bonding of its Hf to the face's Mo and bonding of its N to the face's Mo", "shortest_distances_Å": {"its Hf to the face's Mo": 3.09, "its Hf to the face's O": 2.18}, "height_of_its_Hf_above_the_undisturbed_layer's_highest_heavy_atom_Å": -0.9, "bader_charge_of_the_bound_molecule_e": 0.27, "binding_energy_eV": {"r²SCAN+rVV10": -3.28, "rev-vdW-DF2": -2.66, "optB88-vdW": -2.97, "spread": "0.62 eV (19%)"}, "vibrations": "estimated", "desorption": {"log10_prefactor_per_second_at_250_C": 24.5, "log10_rate_constant_per_second": {"r²SCAN+rVV10": [-12.8, -5.7, -0.9], "rev-vdW-DF2": [-5.4, 0.3, 4.2], "optB88-vdW": [-9.2, -2.7, 1.6], "spread": [7.4, 6.0, 5.1]}}}, "reactions": "No further reaction was searched, since in the learned potential the precursor reacts freely with the face itself. The products of a reaction in which its Hf–N bond parts didn't keep their bonds as DFT relaxed them."}, "HfO₂": {"note": "These take the layer as given, though r²SCAN+rVV10 doesn't show it to stay at 350 °C.", "cell": "1.19 nm², with 129 atoms in the slab and its layer, 1×1 k-points and a cutoff of 540 eV", "not_searched": ["The clean face's reaction Hf(NMe₂)₄ → Hf(NMe₂)₃* + NMe₂* wasn't searched here."], "whole_molecule": {"held_by": "no bond or hydrogen bond, going by distances", "shortest_distances_Å": {"its H to the face's Hf": 2.69}, "height_of_its_Hf_above_the_undisturbed_layer's_highest_heavy_atom_Å": 0.2, "bader_charge_of_the_bound_molecule_e": 0.01, "binding_energy_eV": {"r²SCAN+rVV10": -1.04, "rev-vdW-DF2": -0.9, "optB88-vdW": -1.33, "HSE06-D3(BJ)": -1.25, "ωB97M-V": -1.15, "spread": "0.43 eV (41%)"}, "vibrations": "estimated", "desorption": {"log10_prefactor_per_second_at_250_C": 19.1, "log10_rate_constant_per_second": {"r²SCAN+rVV10": [8.1, 10.2, 11.6], "rev-vdW-DF2": [9.7, 11.5, 12.7], "optB88-vdW": [4.6, 7.4, 9.3], "HSE06-D3(BJ)": [5.6, 8.2, 9.9], "ωB97M-V": [6.8, 9.1, 10.7], "spread": [5.1, 4.1, 3.4]}}}, "other_reactions": [{"doubts": ["Its top is a structure with a sum of its reacting bonds' lengths held where, in DFT's own scan along that, the force on its spring changed sign.", "Some of these results are doubtful; see the notes after them."], "notes_on_the_results": {"doubts": ["Its top is a constrained structure, and no saddle.", "Other bonds changed too, or an inhibitor was pushed up, and the energies include that."]}}]}}, "comparison": {"about": "These are calculated steps on ideal slabs, and no forecast of whether or where a film grows, even where the methods agree. A rule that we built on such steps called 22 of 50 published cases of selective deposition rightly (44%), where always saying “no selectivity” gets 25. What follows comes from the same states as the rates above. The precursor's uptake is how often an empty site gains it for at least a second. Where the bound molecule stays that long, every collision is assumed to count, less any that a calculated saddle before that state turns back. Otherwise it's the collisions times the chance of its likeliest reaction that leaves its central atom there. It has a range where a product can fall back or carry that atom off, or where the whole molecule, if it ignored its neighbours, would fill most sites but leaves within a second, as the further step that uses that state up takes a second or no time. Where r²SCAN+rVV10 has a by-product leave within that second, its calculated exit is the further step, and gives no range. By our own criterion the inhibitor stays where a lone molecule takes the layer's form within 100 s at 100 Pa, and then can't return to the gas within a second. A form that loses an H to a metal, or an acidic one to a bare metallic nitride's N or a metal's adsorbed O (whose hop to the metal is assumed), stays instead unless it's over 0.2 eV uphill in free energy, with that H adsorbed or gone as H₂ at 0.1 Pa, and always where we lack the H's energy. The layer is then taken to be complete, unless heat removes one of its molecules, or takes one over the top of a scission on a metal (other than a β hydrogen's), within a second, which may only thin it, and the precursor then has no rate. Nor has it where a form that wouldn't last crosses such a top, or loses one of two fragments other than H, sooner than it returns to the gas. Otherwise, where no form stays the surface is taken to be clean, though a few molecules may still break there, and where only another form does, whose layer wasn't calculated, the precursor has no rate. A layer is full by our own cut-off on what a further molecule gains, and a missing molecule's site is as it was before the inhibitor came. Further bonds, cross-links and reactions of a molecule's leftover ligands are left out, and only a few sorts of loss were searched. A form that has given off a by-product is assumed not to return, though on a hydroxylated oxide it might, by taking a neighbouring OH's proton.", "the_inhibitor's_fate": {"O-covered Mo": {"note": "These leave out a possible way of decomposing, which wasn't searched.", "r²SCAN+rVV10": ["stays", "stays", "has no known fate (its layer's energies and a lone molecule's disagree)"], "rev-vdW-DF2": ["stays", "stays", "has no known fate (its layer's energies and a lone molecule's disagree)"], "optB88-vdW": ["stays", "stays", "has no known fate (its layer's energies and a lone molecule's disagree)"]}, "HfO₂": {"r²SCAN+rVV10": ["stays", "stays", "thins or decomposes"], "rev-vdW-DF2": ["stays", "stays", "thins or decomposes"], "optB88-vdW": ["stays", "stays", "thins or decomposes"], "HSE06-D3(BJ)": ["stays", "stays", "thins or decomposes"], "ωB97M-V": ["stays", "stays", "stays"]}}, "log10_of_the_precursor's_uptake_on_O-covered Mo_over_that_on_HfO₂": {"without the inhibitor": {"r²SCAN+rVV10": [0.0, 0.0, 0.0], "rev-vdW-DF2": [0.0, 0.0, 0.2], "optB88-vdW": [0.0, 0.0, 0.0], "spread": [0.0, 0.0, 0.2]}}, "at_250_C": {"the inhibitor": "By r²SCAN+rVV10, on O-covered Mo the inhibitor stays, and on HfO₂ it stays. On O-covered Mo the layer may decompose far sooner than calculated, by a scission that wasn't searched. On O-covered Mo no rate is given for the layer's loss by H₂O. On HfO₂ heat removes a better-held molecule of the layer in about 10^3 s (C₃H₉OSi* + H* → C₃H₁₀OSi, +2.3 eV). What that leaves can differ from the calculated gap. On HfO₂ H₂O removes a better-held molecule of the layer in about 10^-1 s (C₃H₉OSi* + H₂O → C₃H₁₀OSi + OH*, +0.5 eV). What that leaves can differ from the calculated gap. On HfO₂ one more molecule would still lower the free energy, by about 0.8 eV, so a real layer is probably denser, and may block better. The film's own surface is like HfO₂, so in this model further doses of the inhibitor would fare on the film as they do there.", "without the inhibitor": "By r²SCAN+rVV10, on O-covered Mo the precursor binds by 3.4 eV and stays, and is assumed to be taken up at every collision, which is an upper limit, as any barrier on its way in is left out. On O-covered Mo its bound state already has a bond far longer than in the gas, and so is partly reacted. On HfO₂ the precursor is taken up by reacting (O–H* + Hf(NMe₂)₄ → O–Hf(NMe₂)₃* + HNMe₂), at about 10^4 s⁻¹. Its calculated uptake is within tenfold on the two by all 3 methods. It's over 1 s⁻¹ on both by all 3 methods."}}, "run_times": {"about": "Measured hours of all the calculations that this pair draws on, most of which other records share. A card is a GPU.", "programs": ["dft", "dft", "PET-MAD-S 1.6.0", "dft-python", "simple-dftd3 1.7"], "r²SCAN+rVV10": {"core_hours": 2801.41}, "rev-vdW-DF2": {"core_hours": 225.46}, "optB88-vdW": {"core_hours": 228.87}, "HSE06-D3(BJ)": {"core_hours": 12.44, "card_hours": 0.41}, "ωB97M-V": {"core_hours": 35.39, "card_hours": 0.89}, "searches, and other runs": {"core_hours": 857.19, "card_hours": 0.35}}}